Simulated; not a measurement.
{"formula": "HfTiPd", "space_group": "P4/nmm", "property": "electric field gradients and quadrupole couplings", "method": {"name": "r²SCAN", "program": "our DFT code", "known_error": "In our tests on 74 crystals, 83 quadrupole couplings of various elements lay typically 10% from the measured ones, and within 25% four times in five, though small ones can be far off."}, "notes": ["The gradients are for atoms at rest. Vzz is the tensor's principal value of largest size. A coupling is the size of eQVzz/h, for the isotope's tabulated quadrupole moment Q (Stone, IAEA, INDC(NDS)-0833, 2021).", "Spin–orbit coupling is left out, which can move the gradients at and beside Hf. In our tests it moved some heavy elements' by next to nothing, and Bi's in Bi₂Se₃ by over half.", "The gradient at Pd is what is left of large parts that cancel. In our repeats of gradients over 0.3 × 10²¹ V/m² that passed our other checks, our DFT code's and VASP's sizes differed by over a quarter at 3 of 36 sites of Pd and 12 of 55 of Pt."], "caution": "Some of these results are doubtful; see the notes after them.", "values": {"sites": {"Hf": {"Vzz_1e21_V_per_m2": 5.14, "asymmetry": 0.0, "isotope": "177Hf", "quadrupole_coupling_size_MHz": 419, "highest_NQR_line_MHz": 89.8}, "Ti": {"Vzz_1e21_V_per_m2": 1.93, "asymmetry": 0.0, "Vzz_axis": "along c", "isotope": "49Ti", "quadrupole_coupling_size_MHz": 11.5, "highest_NQR_line_MHz": 2.47}, "Pd": {"Vzz_1e21_V_per_m2": -6.78, "asymmetry": 0.0, "isotope": "105Pd", "quadrupole_coupling_size_MHz": 108, "highest_NQR_line_MHz": 32.5}}}, "structure": {"origin_choice": 2, "cell": {"a": 3.182, "c": 10.43}, "sites": [["Hf", "2c", 0.25, 0.25, 0.0989], ["Ti", "2c", 0.25, 0.25, 0.4203], ["Pd", "2c", 0.25, 0.25, 0.7282]], "relaxed_in": "r²SCAN", "starting_structure": "a calculated one from the Open Quantum Materials Database"}, "ground_state": {"method": "r²SCAN", "program": "our DFT code", "energy_above_hull_meV_per_atom": 13, "magnetic_order": "none"}, "notes_on_the_results": {"notes": ["At Hf and Pd, a coarser mesh of k-points may change the gradient by up to a quarter, or by 0.04 × 10²¹ V/m² where it is small."]}, "run_times": {"this_property": ["Our DFT code, r²SCAN single point with electric field gradients (6 atoms, 3,888 k-points): 15 s on 16 vCPUs (AMD EPYC).", "Our DFT code, r²SCAN single point with electric field gradients (6 atoms, 1,734 k-points): 29 s on 4 vCPUs (AMD EPYC).", "Together these used 5.9 vCPU-minutes."]}}